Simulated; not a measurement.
{"formula": "Ho2Ti3Si4", "space_group": "P4_12_12", "property": "magnetic moments under pressure", "method": {"name": "r²SCAN, from cells of slightly less and more volume with the shape and atoms relaxed, at 0 K", "program": "our DFT code", "known_error": "In our tests of r²SCAN on three strongly magnetic metals, the net moment's fall with pressure was within 12% of the measured one in two of them, but three times too small in YFe₂, and in 29 crystals whose d ln m/d ln V was 1 or more, another meta-GGA found no magnetic order in half, and typically differed by a factor of two in the rest; none of those tests used our PAW files with 4f in the core."}, "notes": ["The remaining notes are on the crystal's structure and ground state.", "Ho is calculated as trivalent, with its 4f electrons held in the core, so their moment and levels are left out. Its PAW file is pslibrary's, regenerated with an added f projector that was set by agreement with VASP.", "r²SCAN can give a metal moments that are too large, or that the real one lacks, and can choose the wrong order."], "structure": {"cell": {"a": 7.027, "c": 12.892}, "sites": [["Ho", "8b", 0.0005, 0.3407, 0.0338], ["Ti", "4a", 0.6719, 0.6719, 0], ["Ti", "8b", 0.008, 0.1527, 0.6241], ["Si", "8b", 0.0474, 0.7092, 0.9358], ["Si", "8b", 0.1305, 0.2043, 0.8167]], "relaxed_in": "r²SCAN", "starting_structure": "a measured one from the Crystallography Open Database"}, "values": {"log_moment_slope_with_log_volume": 4.77, "hydrostatic_bulk_modulus_GPa": 120}, "ground_state": {"method": "r²SCAN", "program": "our DFT code", "energy_above_hull_meV_per_atom": 0, "magnetic_order_without_4f_moments": "ferromagnetic"}, "notes_on_the_results": {"notes": ["With 2% less and more volume (steps of 0.02 in ln V), and the shape and atoms relaxed, in the same magnetic order, the pressure changes by +2.50 and −2.29 GPa, which is a bulk modulus of 120 GPa. Each 1% of volume changes a by 0.34% and c by 0.32%.", "The integral of the spin density's size, which is 0.18 μB per atom, changes by −8.74% when squeezed and by +10.33% when stretched, so d ln m/d ln V is 4.77. The net moment changes by −0.109 and +0.130 μB per formula unit."]}, "run_times": {"this_property": ["Our DFT code, r²SCAN relaxation in a fixed cell, 5 runs (36 atoms, 150 k-points, spin-polarised): from 2.7 min (1 step) to 5.3 min (4 steps) on 16 vCPUs (Intel Xeon), summing to 21 min."]}}